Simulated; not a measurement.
{"formula": "LiHoSe2", "space_group": "R-3m", "property": "lattice thermal conductivity", "of": {"temperature_K": 300}, "method": {"name": "the phonons' Boltzmann equation with three-phonon, four-phonon and isotope scattering, and wave-like tunnelling between branches, on forces from r²SCAN", "program": "Our DFT code, phono3py 4.13 and FourPhonon 1.3, with our own scripts for the force constants", "known_error": "In our tests near 300 K, some in PBEsol, crystals that were too anharmonic for this method or had imaginary modes came out at 0.3 to 4 times the measured value."}, "notes": ["The crystal is taken as perfectly ordered, and any mixing of its elements on one kind of site, as in a solid solution, would usually lower the conductivity, and greatly if their masses differ widely.", "Wavevectors q are in the reciprocal axes of the conventional cell.", "Our tests of these vibrations against measurement had no crystal with a partly filled 4f shell in the core.", "The remaining notes are on the crystal's structure and ground state.", "Ho is calculated as trivalent, with its 4f electrons held in the core, so their moment and levels are left out. Its PAW file is pslibrary's, regenerated with an added f projector that was set by agreement with VASP.", "The gap in r²SCAN is typically 20 to 30% too narrow, by our tests."], "caution": "Some of these results are doubtful; see the notes after them.", "structure": {"cell": {"a": 4.036, "c": 19.444}, "sites": [["Li", "3a", 0, 0, 0], ["Ho", "3b", 0, 0, 0.5], ["Se", "6c", 0, 0, 0.2501]], "relaxed_in": "r²SCAN", "starting_structure": "a calculated one from the Materials Project"}, "values": {"conductivity_W_per_m_K": null}, "ground_state": {"method": "r²SCAN", "program": "our DFT code", "energy_above_hull_meV_per_atom": 0, "magnetic_order_without_4f_moments": "none"}, "notes_on_the_results": {"notes": ["The conductivity isn't settled, since at 300 K the calculated widths of its phonons are on average 11.0% of their frequencies, and we trust this perturbation theory only up to 8%. Without four-phonon scattering, whose calculated rates are unsure once they are so high, the mean width would be 3.3%. The fitted force constants give no imaginary phonon.", "The solution itself came to 1.72 W/(m K), as a mean over directions. That and the figures below may be far off, and count as no values. In our tests, crystals that were too anharmonic mostly came out at 0.4 to 0.9 times their measured conductivities, but CuI at 4 times. The force constants were fitted to the forces in 108 randomly displaced supercells, with Born charges found by perturbation theory in our DFT code with r²SCAN.", "By direction, the solution came to 2.17 W/(m K) in the plane of a and b, and 0.83 along c.", "The heat capacity is 1.74 MJ/(m³ K). In displacements as large as classical thermal motion's, the cubic forces are 21% of the harmonic ones. The strongest bonds set that figure, which says little of a loosely held atom. Over all the modes, most of which carry little heat, the phonons' widths are on average 11.0% of their frequencies, and would be 3.3% without four-phonon scattering. Four-phonon collisions make 18% of the scattering of those that carry the heat.", "Half of the heat is carried by phonons below 58 cm⁻¹, and nine tenths below 97, in a spectrum that reaches 315. Half is carried by free paths of over 10 nm, in modes that hold 2.7% of the heat capacity. Half is carried by phonons that are faster than 2.0 km/s, and half by those that live longer than 5.3 ps. These medians follow whichever modes still carry the heat, so more scattering can raise them. Those figures are of the mean over directions. In the worst one, half of the heat is carried by modes that hold 0.25% of the heat capacity, and the carriers' velocities have a median component that way of 1.5 km/s, and their lifetimes a median of 9.4 ps. In the best, those are 1.8%, 1.5 km/s and 5.1 ps.", "By frequency, in steps of 20 cm⁻¹ from zero, the shares of the heat are 9, 20, 24, 24, 13, 1, 2 and 2%, with 4% above 160. By branch, counted from the lowest at each wavevector, the first 6 carry 12, 44, 37, 1, 1 and 1%, and the other 6 together 5%.", "These are the 8 modes with the largest shares of the heat on this mesh of 3,249 wavevectors, each with its number of equivalent wavevectors, its frequency, speed and lifetime, and their joint share: branch 3 at q = (1/19, 0, 0), ×6, 21 cm⁻¹, 4.1 km/s, 29 ps, 4.2%; branch 2 at q = (1/19, 0, 1/3), ×6, 17 cm⁻¹, 2.2 km/s, 56 ps, 2.3%; branch 3 at q = (0, 0, 1/3), ×2, 19 cm⁻¹, 3.3 km/s, 41 ps, 1.7%; branch 2 at q = (0, 1/19, 1/3), ×6, 17 cm⁻¹, 2.3 km/s, 33 ps, 1.5%; branch 2 at q = (1/19, 0, 0), ×6, 12 cm⁻¹, 2.5 km/s, 27 ps, 1.4%; branch 2 at q = (2/19, 0, 1/3), ×6, 27 cm⁻¹, 2.2 km/s, 45 ps, 1.4%; branch 2 at q = (1/19, 1/19, 2/3), ×12, 32 cm⁻¹, 2.0 km/s, 27 ps, 1.3%; branch 1 at q = (1/19, 0, 1/3), ×6, 17 cm⁻¹, 2.2 km/s, 25 ps, 1.1%. The modes nearest Γ also stand for the longer waves that the mesh misses, so their shares, and those of the lowest frequencies, depend on the mesh. The four-phonon rates are sampled at random, so the lifetime and share of a mode that is scattered mostly that way can be far off.", "It would be 28% higher without four-phonon scattering, the same with one isotope of each element, and the same by relaxation times. Tunnelling between modes gives 9% of it, or 0.15 W/(m K), which is left out of the shares of the heat above. Our own correction for the longest sound waves, which phono3py's mesh samples poorly, gives 6% of the conductivity. In grains of 100 nm, whose walls scatter every phonon, it is 1.46 W/(m K), or 85% as much. Of the heat in those grains, tunnelling aside, half is carried below 62 cm⁻¹ and nine tenths below 103, and the lowest three branches carry 91%. With the bulk crystal's tunnelling, the conductivity within such a grain is 1.87 W/(m K) along a, 1.87 along b and 0.64 along c. Tunnelling isn't calculated again for the mean values without four-phonon scattering, with one isotope of each element and in grains, but is held at 0.15 W/(m K).", "By the fitted force constants, the lowest optical mode at Γ is 118 cm⁻¹, moving the atoms mostly perpendicular to c, with 47% of its kinetic energy on Ho, 39% on Se and 14% on Li; and the lowest mode of the waves that double the cell, at q = (0, 0, 3/2), is 30 cm⁻¹, moving the atoms mostly perpendicular to c, with 58% of its kinetic energy on Ho and 42% on Se. Under 40 cm⁻¹ the fit can be off by tens of cm⁻¹, and can hide a weak instability.", "At 300 K its phonons are strongly damped. Heat then also shifts their frequencies, which is left out, and can change the value by a third or more. The 4f levels of Ho, which scatter phonons and hold heat in a real crystal, are left out.", "A separate calculation of its harmonic spectrum, by frozen waves, found no imaginary mode at its own wavevectors.", "The remaining notes are on the crystal's structure and ground state.", "Learned potentials relaxed some other structures of this formula and put them higher, and DFT didn't calculate them, so one may still be lower."]}, "run_times": {"this_property": ["Drawing of randomly displaced supercells: 1 s on 4 vCPUs (AMD EPYC).", "Our DFT code, r²SCAN single point, 16 runs: from 12 s (32 atoms, 12 k-points) to 25 s (32 atoms, 24 k-points) on 16 vCPUs (AMD EPYC), summing to 4.6 min.", "Our DFT code, r²SCAN single point, 96 runs: from 9 s (16 atoms, 2×2×2 k-mesh) to 39 s (24 atoms, 18 k-points) on 4 vCPUs (AMD EPYC), summing to 39 min.", "Our DFT code, r²SCAN DFPT permittivity and Born charges with their ground state (4 atoms, 108 k-points, 864-point k-mesh for the field's response in a reduced basis, 1,176-point k-mesh for the sum of the electric susceptibility): 3.4 min on 4 vCPUs (AMD EPYC).", "phono3py and FourPhonon, phonon Boltzmann transport with three-phonon scattering and randomly sampled four-phonon processes, after a fit of force constants to given forces (4 atoms, 3,249 three-phonon q-points): 2.3 min on 16 vCPUs (AMD EPYC).", "Together these used 4.7 vCPU-hours."]}}